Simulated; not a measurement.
{"formula": "GeO2", "space_group": "C2", "property": "large polarons", "method": {"name": "r²SCAN, by Fröhlich's model and Feynman's solution of it, from the band masses, the Born charges and the vibrations at Γ", "program": "dft", "known_error": "In our tests on six simple semiconductors and halides, the electrons' coupling lay within 20% of the value that follows from measurements in five (listed by Devreese, arXiv:cond-mat/0004497) and was half of it in CuCl (whose measured phonon we took from memory), and holes, edges of d or f bands and compounds of Pb, Bi or Po weren't tested."}, "notes": ["Masses are in electron masses, at the polar phonons' energy from each band edge, and α is the Fröhlich coupling. The model leaves out short-range forces, which can trap a carrier whatever its α.", "Here k is in the reciprocal vectors of the cell that is given.", "The remaining notes are on the crystal's structure and ground state.", "The gap in r²SCAN is typically 20 to 30% too narrow, by our tests."], "values": {"electron_frohlich_coupling": 1.85, "electron_polaron_binding_meV": 129, "electron_polaron_mass_m_e": 0.7, "hole_frohlich_coupling": 5.86, "hole_polaron_binding_meV": null, "hole_polaron_mass_m_e": null, "mean_longitudinal_polar_phonon_meV": 68}, "structure": {"cell": {"a": 5.175, "b": 8.785, "c": 8.563, "beta": 93.3}, "sites": [["Ge", "4c", 0.042, 0, 0.1875], ["Ge", "4c", 0.0474, 0.6654, 0.3148], ["O", "2a", 0, 0.0759, 0], ["O", "2b", 0, 0.7378, 0.5], ["O", "4c", 0.0485, 0.809, 0.8172], ["O", "4c", 0.1283, 0.1138, 0.6871], ["O", "4c", 0.1356, 0.505, 0.7393]], "relaxed_in": "r²SCAN", "starting_structure": "a calculated one from the Alexandria database"}, "ground_state": {"method": "r²SCAN", "program": "dft", "energy_above_hull_meV_per_atom": 82, "magnetic_order": "none"}, "notes_on_the_results": {"notes": ["ε∞ is 2.61 and ε₀ is 4.90, and 1/ε∞ − 1/ε₀, as a mean over directions, is 0.179. The longitudinal polar modes that screen most lie between 39 and 121 meV. One mean stands for them only roughly.", "Electrons, at Γ: the conductivity mass is 0.49, and α uses ⟨√m⟩² = 0.49. Summed over the polar modes, α is 1.85, and with a mean phonon of 68 meV the length √(ħ/2mω) is 10.7 Å. The polaron is bound by 129 meV, and its mass is 0.70.", "Holes, at the zone-boundary point k = (0, 1, 0): the conductivity mass is 4.7, and α uses ⟨√m⟩² = 4.9. Summed over the polar modes, α is 5.86, and with a mean phonon of 68 meV the length √(ħ/2mω) is 3.4 Å. The polaron is bound by 441 meV, and its mass is 47. With the band's anisotropy, the coupling adds to the polaron's mass, to first order, as α = 7.94 would in a round band. By direction and band, the masses run from about 1.5 to 11 or more, so one mass stands for them only roughly. The polaron's binding and mass count as no value, since so strongly coupled a carrier may well trap itself and hop, which a large polaron's model doesn't describe. Many carriers would lie further from the edge than the band was followed, so the conductivity mass and the polaron's mass are rough.", "Each band within 0.12 eV of an edge is calculated out to 0.4 Å⁻¹ from it, and interpolated smoothly between the calculated directions. The conductivity mass is from the carriers' mean squared speed in those bands, by Boltzmann's weights. Their kT is set to two fifths of the phonons' energy, so that a parabolic band's current would be carried at that energy.", "For the coupling and the range of masses, a band is taken as a parabola in each direction, which understates α and the polaron's mass where it flattens further out. Where it doesn't reach the phonons' energy, the parabola is fitted where it comes nearest to that, and is rough. In the coupling, a split-off band counts by its Boltzmann factor at 300 K, or is left out if it's over 0.04 eV away and flat in some direction. A polaron's mass is the conductivity mass times the factor that Feynman's whole solution gives for the ellipsoid that best fits its band.", "The remaining notes are on the crystal's structure and ground state.", "The crystal lies 82 meV per atom above another structure of this formula, one from the Materials Project in space group P4_2/mnm."]}, "run_times": {"this_property": ["r²SCAN DFPT Γ-point phonons, permittivity and Born charges with their ground state (12 atoms, 48 k-points, further k-points of its own for the field's response): 22 s on 16 vCPUs (AMD EPYC).", "r²SCAN single point with band energies, 2 runs (12 atoms, 48 k-points, bands at 105 k-points): 8 to 9 s each on 16 vCPUs.", "Together these used 10 vCPU-minutes."]}}